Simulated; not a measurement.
{"formula": "GeAs4Se7", "space_group": "P-3m1", "property": "point defect", "of": {"defect": "Se vacancy", "site": ["Se", "2d", "1/3", "2/3", 0.6451]}, "method": {"name": "DD-RSH-CAM supercell at one k-point, with the atoms held where r²SCAN+rVV10 left them after a search in PBEsol, and corrected for its size", "program": "VASP 6.6.1, with our DFT code for the band gap and the permittivities, and pydefect 0.10.1 for the correction", "known_error": "Seven anion vacancies' levels were 0.2 eV from measured ones on average."}, "notes": ["Those differ slightly, which adds to the error of any difference between the runs, and can by itself fail a check."], "caution": "Some of these results are doubtful; see the notes after them.", "structure": {"cell": {"a": 3.799, "c": 21.958}, "sites": [["Ge", "1a", 0, 0, 0], ["As", "2d", "1/3", "2/3", 0.1562], ["As", "2d", "1/3", "2/3", 0.4207], ["Se", "1b", 0, 0, 0.5], ["Se", "2c", 0, 0, 0.2211], ["Se", "2d", "1/3", "2/3", 0.6451], ["Se", "2d", "1/3", "2/3", 0.9245]], "relaxed_in": "r²SCAN+rVV10", "starting_structure": "a calculated one from the Alexandria database"}, "values": {"host_band_gap_eV": 0.6, "stable_charges": [2, 0], "further_charges_may_be_stable": true, "transition_levels": [{"charges": "+2/0", "above_valence_band_eV": 0.07, "below_conduction_band_eV": 0.53}]}, "ground_state": {"method": "r²SCAN+rVV10", "program": "our DFT code", "energy_above_hull_meV_per_atom": 59, "magnetic_order": "none"}, "notes_on_the_results": {"notes": ["Charges from +2 to 0 were calculated, in a supercell of 84 atoms whose images lie 10.1 Å apart. There, at one mean-value k-point, away from Γ, VASP relaxed nine defect structures with PBEsol, and then, with r²SCAN+rVV10, the best at each charge that the defect held. A relaxation stops, often at its first step in the second functional, once it is predicted to gain under 4 meV more in the first or 8 meV in the second, and that gain is counted. One that runs out of steps may have up to 50 meV left. The size correction (after Kumagai and Oba) uses a static permittivity taken as 20 to over 200 by axis. In our DFT code's perturbation theory with r²SCAN a polar vibration is imaginary, at 52i cm⁻¹, perhaps only for want of k-points, and that vibration is taken as real and very soft. That functional gives this crystal a direct gap of only 0.55 eV, so the permittivity is a rough one, from a coarse k-mesh that avoids the points of high symmetry. Of three sites it is on the one that is lowest at a charge of +2, by 0.00 and 0.08 eV in PBEsol. Its other charges were started only there, and on another site its levels may differ. Of the four sites that Se has, only three were calculated.", "VASP then ran DD-RSH-CAM on three of the defect's structures and on the perfect cell, with the atoms held. Those are the states that were stable in r²SCAN or might become so, and the hybrid hasn't tested any other charge. The valence-band top is the perfect cell's highest level, moved by r²SCAN's step from its k-point to the true top, and the gap of 0.6 eV is DD-RSH-CAM's by our DFT code. DD-RSH-CAM's share of exact exchange falls from 100% at short range to 3% at long range, which is the inverse of the crystal's electronic permittivity, and is half way between at 0.4 Å.", "As the Fermi level rises through the gap, the defect's charge goes from +2 to 0. (+2/0) lies 0.07 eV above the valence-band top and 0.53 eV below the conduction-band bottom. It takes more than one electron at once (negative U), and there the charge +1 lies 0.27 eV higher. No negative state was found to be stable in the gap.", "Counting from the valence-band top, the study from r²SCAN+rVV10's energies, in HSE06's gap of 0.7 eV, has (+2/0) at 0.14 eV. That puts (+2/0) 0.60 eV below HSE06's conduction-band bottom.", "At a charge of +2, its 3 nearest As (at first 2.63 Å away) move about 0.15 Å outwards. At a charge of 0, its 3 nearest As (at first 2.63 Å away) move by up to 0.1 Å outwards and 0.7 Å inwards.", "No run was made at a negative charge, since the search stops where PBEsol shows no level of the defect's own for more electrons, so such a state isn't ruled out. That near the valence-band top, and at so high a charge, (+2/0) may not lie in the gap at all, given the error of the correction for the cell's size. Not every starting structure settled in the search for a distortion that traps an electron at a charge of +2, so a lower state at a charge of +1 may have been missed.", "The remaining notes are on the crystal's structure and ground state.", "At its size, the gap in r²SCAN+rVV10 is typically 20 to 40% too narrow, by our tests, and can be under half the real one."]}, "run_times": {"this_property": ["Our DFT code, r²SCAN DFPT permittivity and Born charges with their ground state (12 atoms, 200 k-points, 1,600-point k-mesh for the density and further k-points of its own for the field's response): 2.5 min on 16 vCPUs (AMD EPYC).", "Our DFT code, RPA@r²SCAN dielectric matrix at one q-point with its ground state (12 atoms, 4 k-points, 1,145 empty bands, 150 eV screening cutoff): 25 s on 16 vCPUs (Intel Xeon).", "Our DFT code, DD-RSH-CAM single point (12 atoms, 98 k-points): 2.3 min on 16 vCPUs (Intel Xeon).", "Our DFT code, DD-RSH-CAM's screened stand-in single point with band energies (12 atoms, 98 k-points, bands at 5 k-points): 2.2 min on 16 vCPUs (AMD EPYC).", "Our DFT code, r²SCAN single point, 2 runs (12 atoms): 8 s (36 k-points) and 18 s (200 k-points) on 4 vCPUs (Intel Xeon).", "Our DFT code, r²SCAN single point with band energies, 2 runs (12 atoms, 144 k-points): 16 s (bands at 60 k-points) and 30 s (bands at 15 k-points) on 4 vCPUs.", "Our DFT code, HSE06 single point with band energies (12 atoms, 98 k-points, bands at 5 k-points): 3.0 min on 16 vCPUs (Intel Xeon).", "Our DFT code, r²SCAN single point with band energies (12 atoms, 144 k-points, bands at 4 k-points): 7 s on 4 vCPUs (AMD EPYC).", "Our DFT code, r²SCAN DFPT permittivity and Born charges with their ground state (12 atoms, 36 k-points): 2.6 min on 16 vCPUs (Intel Xeon).", "Our DFT code, r²SCAN DFPT Γ-point phonons with their ground state (12 atoms, 36 k-points): 13 min on 16 vCPUs (Intel Xeon).", "pydefect, finite-size charge corrections, 16 runs: 3 to 12 s each on 4 vCPUs (AMD EPYC), summing to 90 s.", "Its runs, timed or not, include those on the perfect crystal, and the semilocal search for the defect's structures."]}}